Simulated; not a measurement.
{"formula": "NaLi2Sb", "space_group": "Fm-3m", "property": "refractive index and optical absorption", "method": {"name": "r²SCAN by independent particles, moved to HSE06's gap, without excitons, local fields, phonons or spin–orbit coupling", "program": "dft", "known_error": "In our tests on 54 crystals with direct gaps over 1.2 eV, it missed the refractive index measured below the gap by 3% on average, while Abbe numbers were about a quarter too high, and absorption near the edge was often only half the measured."}, "notes": ["The onsets share the error of HSE06's gap. In our tests on 150 semiconductors to which it gave 1 to 4 eV, HSE06 missed the measured gap by 0.3 eV on average, and was up to about 1 eV too narrow in ionic ones.", "The remaining notes are on the crystal's structure and ground state.", "With spin–orbit coupling a gap in r²SCAN is usually too narrow, so it needn't be nearer the real one than the gap without."], "caution": "Some of these results are doubtful; see the notes after them.", "structure": {"cell": {"a": 6.809}, "sites": [["Na", "4a", 0, 0, 0], ["Li", "8c", 0.25, 0.25, 0.25], ["Sb", "4b", 0.5, 0.5, 0.5]], "relaxed_in": "r²SCAN", "starting_structure": "a calculated one from the Materials Project"}, "values": {"refractive_index_at_long_wavelengths": 2.85, "electronic_permittivity": 8.15, "refractive_index_at_589_nm": 3.32, "abbe_number": null, "onset_of_direct_absorption_at_1_per_μm_eV": 2.45, "onset_above_band_gap_eV": 1.23, "onset_of_direct_absorption_at_10_per_μm_eV": 2.95, "direct_absorption_at_589_nm_per_μm": 0, "efficiency_of_an_ideal_solar_cell_0.5_μm_thick_by_direct_absorption_percent": 5.5}, "ground_state": {"method": "r²SCAN", "program": "dft", "energy_above_hull_meV_per_atom": 0, "magnetic_order": "none"}, "notes_on_the_results": {"notes": ["Every transition is moved down by 0.01 eV, which makes the least direct gap 2.40 eV, as in HSE06. The band gap in HSE06 is 1.23 eV, and without phonons nothing is absorbed between the two.", "The transition across r²SCAN's least direct gap, at Γ, is allowed: its Kane energy 2|p|²/m is 12.49 eV, as a mean over polarisations. That is summed over the 3 transitions within about 0.03 eV of the lowest.", "Up to 9 eV, the mean ε₂, smoothed, has a peak of 37 at 3.8 eV.", "The index rises by 0.5367 from 656 to 486 nm, for an Abbe number of 4.3, which doesn't count, since the crystal absorbs at or near those wavelengths.", "Sunlight (AM1.5G) offers 38.8 mA/cm² above the band gap of 1.23 eV, of which a film 500 nm thick on a mirror, with no reflection at its front, absorbs 6.8 by direct transitions. With only the radiative loss of a perfect absorber with that gap, a film's efficiency would be 5.5%. With so indirect a gap a real film also absorbs with a phonon's help, as silicon does, and could be far more efficient.", "Spin–orbit coupling, which is left out, narrows the least direct gap by 0.22 eV, and may move the onsets by as much.", "The remaining notes are on the crystal's structure and ground state.", "Without spin–orbit coupling, a narrow gap in r²SCAN of a compound of Sb, Te, Hg or Tl can be too wide as well as too narrow."]}, "run_times": {"this_property": ["HSE06 single point with band energies (4 atoms, 6×6×6 k-mesh, bands at 1 k-point): 12 s on 16 vCPUs (AMD EPYC).", "r²SCAN single point with independent-particle optics, 2 runs (4 atoms, 6×6×6 k-mesh): 3 s (1 k-point for the optics, 8 empty bands) and 5 s (17 empty bands) on 4 vCPUs (AMD EPYC).", "Together these used 3.7 vCPU-minutes."]}}